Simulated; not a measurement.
{"formula": "AgCu3O2", "space_group": "R-3m", "property": "self-trapping of a carrier as a small polaron", "of": {"carrier": "hole"}, "method": {"name": "r²SCAN supercell at one k-point, searched from several distortions in PBEsol, with the carrier's self-interaction avoided by taking its energy from an orbital of the distorted, neutral cell and its forces from a run with a twentieth of it", "program": "VASP 6.6.1, with our DFT code for the permittivities", "known_error": "In 34 cases in oxides and halides, of which only three were free holes, it agreed with measurement on whether a carrier traps itself."}, "notes": ["The supercell has 54 atoms, and its images lie 9.8 Å apart. In that cell, at one mean-value k-point, away from Γ, VASP relaxed three starting distortions with PBEsol, in which none bound the hole, and then the likeliest of them with r²SCAN. In r²SCAN, at that k-point, the undistorted cell's highest filled orbital is 80% on Cu and 15% on O, counting only what lies within spheres about the atoms.", "A starting distortion around a single atom was calculated for Cu and O, and for no other element.", "The remaining notes are on the crystal's structure and ground state.", "r²SCAN binds monovalent Cu in oxides too weakly against divalent Cu and the metal, by about 0.1 eV for each Cu atom in our test against measurement. So it makes Cu₂O unstable against CuO and Cu, though the real one is stable.", "r²SCAN puts Cu's and Ag's filled d levels too high, so such a compound's gap is typically 0.8 to 1.5 eV too narrow, and can close."], "caution": "The crystal's structure or ground state is in some doubt; see the notes after the results.", "values": {"trapping_energy_eV": 0.0}, "structure": {"cell": {"a": 5.671, "c": 9.123}, "sites": [["Ag", "3a", 0, 0, 0], ["Cu", "9e", 0.5, 0, 0], ["O", "6c", 0, 0, 0.2457]], "relaxed_in": "r²SCAN", "starting_structure": "a calculated one from the Open Quantum Materials Database"}, "ground_state": {"method": "r²SCAN", "program": "our DFT code", "energy_above_hull_meV_per_atom": 77, "magnetic_order": "none"}, "notes_on_the_results": {"notes": ["No self-trapped hole was found. From the likeliest starting structure it spread too far to count as localised in both functionals, even when the forces that it exerts on the atoms were artificially increased. So the trapping energy is given as 0. A large polaron, wider than the cell, isn't ruled out.", "The remaining notes are on the crystal's structure and ground state.", "The crystal's relaxation moved far from the starting structure."]}, "run_times": {"this_property": ["Our DFT code, r²SCAN single point (6 atoms, 5×5×5 k-mesh): 5 s on 4 vCPUs (Intel Xeon).", "Our DFT code, r²SCAN DFPT Γ-point phonons, permittivity and Born charges with their ground state (6 atoms, 7×7×7 k-mesh, further k-points of its own for the field's response): 22 s on 16 vCPUs (AMD EPYC)."]}}